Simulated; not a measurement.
{"material": "V₂B₃ on Si(111)", "family": "metallic compounds on silicon and germanium", "design": {"semiconductor": "Si", "face": "(111)", "contact": "V2B3"}, "name": "V₂B₃ on Si(111)", "semiconductor": "Si", "semiconductor_face": "(111)", "contact": "V2B3", "contact_structure": "relaxed from COD 1510956", "contact_space_group": "Cmcm", "spin": "none, so any magnetic order is left out", "terminating_element": null, "segregated_element": null, "method": "Periodic cells of alternating semiconductor and contact, each with two interfaces and its own orientation of the contact, which takes the strain. The learned potential PET-MAD chose each cell's endings and arrangement. Our DFT code then relaxed all but the semiconductor's middle in r²SCAN (PAW, 480 eV). A barrier joins r²SCAN's Fermi level to the bulk's HSE06 band edges through the electrostatic potential in that middle, with spin–orbit coupling in the valence edge. It and the interface energy are means of the cell's two interfaces. The interface energy is against the bulk semiconductor and the strained contact, whose strain energy is the learned potential's, at the chemical potentials given, which are in the middle of any range that is left free, and against the pure element for any added atoms. That with no reservoir has each cell at the potentials that favour it least, of those that the two crystals allow. A relaxation has settled once its forces are under 0.12 eV/Å and the next step promises under 0.03 eV, or once they are under 0.35 eV/Å and two steps have gained under 0.03 eV.", "check_against_measurements": {"summary": "This method failed its comparison with measurements on such contacts. Against published barriers of 12 compound contacts on Si and Ge, half of them sputtered nitrides and most with one reading, it was 0.30 eV off (root mean square). The difference between two contacts was 0.36 eV off, which is worse than the 0.26 eV of predicting none, and had the right sign in only 7 of 18 pairs that differ by 0.2 eV or more. Three of the nitrides, including the worst miss, had an amorphous layer at the interface, which the calculation lacks, but it fails without them too. SiGe and interface energies are unchecked. So these values are this method's, and aren't known to be a real contact's.", "properties": {}}, "notes": ["every interface is clean and at 0 K; the search lets the outer 3 to 4 Å of each crystal mix, which for a reactive metal can take up most or all of the contact, as that may be only 11 Å thick", "the search is short and can miss the lowest arrangement, and the barriers have no image lowering or band bending", "the k-mesh is shifted to leave out the zone's centre, so states at a band's very edge aren't sampled; a negative barrier means that the Fermi level lies in the band, and its size is rough", "VASP supplied the band edges' small steps from the k-mesh to the true extrema, and the spin–orbit shift"], "caution": "Some of these results are doubtful; see the notes after them.", "electron_barrier_eV": 0.62, "hole_barrier_eV": 0.5, "hse06_band_gap_eV": 1.12, "interface_energy_J_per_m2": 1.63, "interface_energy_with_no_reservoir_J_per_m2": 2.73, "values_are": "means over the cells", "cells_without_a_result": 0, "barrier_standard_error_eV": 0.1, "barrier_standard_error_is": "from the 0.14 eV by which such a contact's cells usually scatter", "chemical_potentials_against_the_elements_eV": {"Si": 0.0, "V": -1.06, "B": -0.71}, "cells": [{"contact_face": "(010)", "contact_strains_percent": [1.4, -6.1], "area_angstrom2": 102.5, "formula": "B144Si118V110", "electron_barrier_eV": 0.63, "hole_barrier_eV": 0.49, "interface_energy_J_per_m2": 1.51, "depth_of_the_deepest_atom_whose_bonding_differs_from_the_bulks_angstrom": 3.8, "k_mesh": [4, 2, 1], "largest_force_eV_per_angstrom": 0.289, "relaxation_settled": false, "thickest_mixed_layer_angstrom": 0.4, "contact_atoms": 254, "contact_atoms_over_3.6_angstrom_from_the_semiconductors": 180, "structure_from_the_learned_potential": {"lattice_angstrom": [[0.0, 6.662, 0.0], [-15.386, 0.0, 0.0], [1.627, -1.6, 42.375]], "species": ["V", "V", "V", "V", "V", "V", "V", "V", "V", "V", "V", "V", "B", "B", "B", "B", "B", "B", "B", "B", "B", "B", "B", "B", "B", "B", "B", "B", "B", "B", "B", "B", "B", "B", "B", "B", "V", "V", "V", "V", "V", "V", "V", "V", "V", "V", "V", "V", "Si", "Si", "Si", "Si", "Si", "Si", "Si", "Si", "Si", "Si", "Si", "V", "Si", "Si", "Si", "Si", "Si", "Si", "Si", "Si", "Si", "Si", "Si", "Si", "Si", "Si", "Si", "Si", "Si", "Si", "Si", "Si", "Si", "Si", "Si", "Si", "Si", "Si", "Si", "Si", "Si", "Si", "Si", "Si", "Si", "Si", "Si", "Si", "Si", "Si", "Si", "Si", "Si", "Si", "Si", "Si", "Si", "Si", "Si", "Si", "Si", "Si", "Si", "Si", "Si", "Si", "Si", "Si", "Si", "Si", "Si", "Si", "Si", "Si", "Si", "Si", "Si", "Si", "Si", "Si", "Si", "Si", "Si", "Si", "Si", "Si", "Si", "Si", "Si", "Si", "Si", "Si", "Si", "Si", "Si", "Si", "Si", "Si", "Si", "Si", "Si", "Si", "Si", "Si", "Si", "Si", "Si", "Si", "V", "Si", "Si", "Si", "Si", "Si", "Si", "Si", "Si", "Si", "Si", "Si", "V", "V", "V", "V", "V", "V", "V", "V", "V", "V", "V", "V", "B", "B", "B", "B", "B", "B", "B", "B", "B", "B", "B", "B", "B", "B", "B", "B", "B", "B", "B", "B", "B", "B", "B", "B", "V", "V", "V", "V", "V", "V", "V", "V", "V", "V", "V", "V", "B", "B", "B", "B", "B", "B", "B", "B", "B", "B", "B", "B", "B", "B", "B", "B", "B", "B", "B", "B", "B", "B", "B", "B", "V", "V", "V", "V", "V", "V", "V", "V", "V", "V", "V", "V", "V", "V", "V", "V", "V", "V", "V", "V", "V", "V", "V", "V", "B", "B", "B", "B", "B", "B", "B", "B", "B", "B", "B", "B", "B", "B", "B", "B", "B", "B", "B", "B", "B", "B", "B", "B", "V", "V", "V", "V", "V", "V", "V", "V", "V", "V", "V", "V", "B", "B", "B", "B", "B", "B", "B", "B", "B", "B", "B", "B", "B", "B", "B", "B", "B", "B", "B", "B", "B", "B", "B", "B", "V", "V", "V", "V", "V", "V", "V", "V", "V", "V", "V", "V", "B", "B", "B", "B", "B", "B", "B", "B", "B", "B", "B", "B", "B", "B", "B", "B", "B", "B", "B", "B", "B", "B", "B", "B", "V", "V", "V", "V", "V", "V", "V", "V", "V", "V", "V", "V"], "cartesian_positions_angstrom": [[-3.051, 2.729, -14.476], [-4.334, 5.505, -14.462], [-0.476, 3.839, -14.5], [-1.769, -0.048, -14.493], [-14.573, 1.049, -14.491], [-5.615, 1.621, -14.452], [-13.295, 4.931, -14.462], [-6.89, 4.399, -14.431], [-8.175, 0.506, -14.414], [-12.016, 2.152, -14.445], [-9.457, 3.273, -14.41], [-10.737, 6.039, -14.421], [-2.407, 4.675, -13.814], [-1.125, 1.895, -13.833], [-3.681, 0.786, -13.787], [0.162, 5.772, -13.815], [-4.964, 3.567, -13.764], [-13.943, 2.992, -13.796], [-6.247, 6.342, -13.736], [-12.661, 0.199, -13.756], [-7.53, 2.449, -13.721], [-8.815, 5.224, -13.709], [-10.098, 1.322, -13.711], [-11.384, 4.095, -13.724], [-3.67, 4.116, -12.806], [-1.125, 5.234, -12.846], [0.163, 2.442, -12.851], [-4.953, 0.237, -12.806], [-13.957, 6.31, -12.824], [-2.398, 1.345, -12.804], [-6.228, 3.02, -12.788], [-7.521, 5.801, -12.76], [-12.691, 3.527, -12.798], [-8.813, 1.891, -12.731], [-11.395, 0.74, -12.773], [-10.103, 4.648, -12.745], [-3.025, 6.05, -12.107], [-1.725, 3.278, -12.174], [-0.506, 0.522, -12.2], [-4.294, 2.163, -12.079], [-8.124, 3.859, -12.037], [-14.638, 4.398, -12.068], [-12.064, 5.433, -11.993], [-9.473, -0.064, -11.986], [-5.559, 4.975, -11.985], [-13.338, 1.565, -12.065], [-10.799, 2.686, -12.027], [-6.848, 1.095, -12.004], [-1.146, 5.345, -10.629], [-3.5, 3.978, -10.597], [0.084, 2.407, -10.673], [-4.737, 0.264, -10.549], [-9.998, 4.494, -10.509], [-6.143, 3.051, -10.521], [-14.161, 6.389, -10.559], [-12.867, 3.464, -10.513], [-7.522, 5.888, -10.506], [-11.462, 0.684, -10.518], [-8.856, 1.997, -10.555], [-2.284, 1.534, -10.418], [-1.96, 3.286, -8.456], [-3.897, 0.026, -8.29], [-3.851, 4.412, -7.534], [-5.827, 3.271, -8.201], [-9.607, 3.422, -8.294], [-11.504, 0.126, -8.211], [-15.251, 6.581, -8.329], [-7.665, 6.568, -8.213], [-13.377, 3.36, -8.205], [-11.506, 4.529, -7.436], [-1.869, 1.067, -7.566], [-5.786, 1.077, -7.424], [-15.396, 4.38, -7.519], [-13.442, 1.145, -7.423], [-9.557, 1.158, -7.484], [-7.701, 4.405, -7.402], [-5.77, 1.11, -5.104], [-7.693, 4.442, -5.104], [-1.923, 1.11, -5.104], [-3.846, 4.442, -5.104], [-13.462, 1.11, -5.104], [0.0, 4.442, -5.104], [-9.616, 1.11, -5.104], [-11.539, 4.442, -5.104], [-3.846, 2.221, -4.318], [-5.77, 5.552, -4.318], [0.0, 2.221, -4.318], [-1.923, 5.552, -4.318], [-11.539, 2.221, -4.318], [-13.462, 5.552, -4.318], [-7.693, 2.221, -4.318], [-9.616, 5.552, -4.318], [-3.846, 2.221, -1.963], [-5.77, 5.552, -1.963], [0.0, 2.221, -1.963], [-1.923, 5.552, -1.963], [-11.539, 2.221, -1.963], [-13.462, 5.552, -1.963], [-7.693, 2.221, -1.963], [-9.616, 5.552, -1.963], [-1.923, 3.331, -1.178], [-3.846, 0.0, -1.178], [-13.462, 3.331, -1.178], [0.0, 6.662, -1.178], [-9.616, 3.331, -1.178], [-11.539, 6.662, -1.178], [-5.77, 3.331, -1.178], [-7.693, 6.662, -1.178], [-1.923, 3.331, 1.178], [-3.846, 6.662, 1.178], [-13.462, 3.331, 1.178], [0.0, 6.662, 1.178], [-9.616, 3.331, 1.178], [-11.539, 6.662, 1.178], [-5.77, 3.331, 1.178], [-7.693, 6.662, 1.178], [0.0, 4.442, 1.963], [-1.923, 1.11, 1.963], [-11.539, 4.442, 1.963], [-13.462, 1.11, 1.963], [-7.693, 4.442, 1.963], [-9.616, 1.11, 1.963], [-3.846, 4.442, 1.963], [-5.77, 1.11, 1.963], [0.0, 4.442, 4.318], [-1.923, 1.11, 4.318], [-11.539, 4.442, 4.318], [-13.462, 1.11, 4.318], [-7.693, 4.442, 4.318], [-9.616, 1.11, 4.318], [-3.846, 4.442, 4.318], [-5.77, 1.11, 4.318], [-13.462, 5.552, 5.104], [0.0, 2.221, 5.104], [-9.616, 5.552, 5.104], [-11.539, 2.221, 5.104], [-5.77, 5.552, 5.104], [-7.693, 2.221, 5.104], [-1.923, 5.552, 5.104], [-3.846, 2.221, 5.104], [-5.766, 5.59, 7.405], [-3.907, 2.182, 7.47], [-0.03, 2.192, 7.424], [-13.463, 5.613, 7.513], [-7.679, 2.242, 7.426], [-11.601, 2.262, 7.562], [-1.972, 5.477, 7.447], [-0.089, 6.635, 8.206], [-5.798, 3.424, 8.209], [-13.602, 3.413, 8.325], [-1.966, 3.211, 8.216], [-3.875, -0.062, 8.31], [-7.644, 0.045, 8.205], [-9.62, 5.572, 7.538], [-9.569, 3.291, 8.286], [-11.514, 0.045, 8.442], [-11.151, 1.76, 10.418], [-4.568, 1.262, 10.539], [-5.923, 4.068, 10.507], [-1.977, 2.607, 10.517], [-0.567, 6.487, 10.512], [-14.667, 3.567, 10.558], [-7.287, 0.23, 10.522], [-3.434, 5.446, 10.515], [-13.512, 0.873, 10.654], [-8.7, 3.036, 10.546], [-9.928, 5.977, 10.588], [-12.286, 4.603, 10.616], [-6.592, 2.193, 12.014], [-2.642, 0.596, 12.039], [-7.875, 4.978, 12.01], [-3.973, 3.342, 11.996], [-15.489, 1.717, 12.073], [-1.379, 4.508, 12.011], [-14.189, 5.556, 12.077], [-5.314, 6.086, 12.049], [-9.137, 1.122, 12.088], [-12.938, 2.769, 12.198], [-11.707, 6.67, 12.182], [-10.415, 3.901, 12.118], [-3.338, 5.297, 12.72], [-2.05, 2.546, 12.746], [-4.625, 1.389, 12.711], [-0.753, 6.419, 12.767], [-5.914, 4.143, 12.737], [-11.039, 1.941, 12.769], [-7.208, 0.266, 12.765], [-14.869, 3.639, 12.793], [-8.486, 3.05, 12.779], [-13.598, 0.846, 12.824], [-12.311, 4.713, 12.816], [-9.768, 5.834, 12.777], [-2.055, 5.848, 13.655], [-3.343, 1.962, 13.644], [-4.622, 4.719, 13.643], [-5.908, 0.835, 13.653], [-0.781, 3.09, 13.68], [-7.191, 3.602, 13.664], [-14.881, 0.292, 13.711], [-8.476, 6.378, 13.688], [-13.601, 4.177, 13.733], [-9.76, 2.5, 13.709], [-12.31, 1.392, 13.749], [-11.029, 5.272, 13.734], [-2.702, 3.906, 14.528], [-3.984, 6.673, 14.52], [-5.267, 2.781, 14.524], [-1.42, 1.133, 14.55], [-15.525, 5.017, 14.564], [-6.55, 5.551, 14.54], [-7.83, 1.665, 14.556], [-14.247, 2.238, 14.591], [-11.675, 3.337, 14.597], [-12.961, 6.114, 14.601], [-9.11, 4.442, 14.568], [-10.391, 0.556, 14.581], [-8.469, 6.385, 15.425], [-7.187, 3.61, 15.409], [-5.906, 0.838, 15.399], [-11.033, 5.279, 15.453], [-9.753, 2.501, 15.438], [-14.885, 0.293, 15.438], [-13.602, 4.176, 15.453], [-12.316, 1.396, 15.459], [-2.063, 5.846, 15.403], [-0.784, 3.074, 15.42], [-4.625, 4.727, 15.393], [-3.346, 1.958, 15.393], [-9.747, 5.837, 16.399], [-8.466, 3.061, 16.383], [-7.184, 0.284, 16.372], [-12.317, 4.728, 16.41], [-11.031, 1.951, 16.408], [-0.786, 6.398, 16.381], [-14.89, 3.622, 16.395], [-13.604, 0.844, 16.405], [-3.346, 5.286, 16.36], [-2.068, 2.512, 16.367], [-5.904, 4.171, 16.362], [-4.625, 1.398, 16.359], [-7.822, 5.003, 17.035], [-6.543, 2.228, 17.026], [-5.264, 6.116, 17.021], [-10.387, 3.894, 17.053], [-9.104, 1.117, 17.045], [-14.247, 5.565, 17.05], [-12.961, 2.787, 17.056], [-11.673, 6.671, 17.057], [-1.428, 4.456, 17.031], [-15.532, 1.68, 17.04], [-3.986, 3.342, 17.02], [-2.708, 0.568, 17.023], [-9.749, 5.838, 18.714], [-8.467, 3.062, 18.708], [-7.186, 0.286, 18.703], [-12.317, 4.729, 18.718], [-11.032, 1.952, 18.718], [-0.784, 6.396, 18.704], [-14.886, 3.62, 18.71], [-13.601, 0.844, 18.715], [-3.346, 5.285, 18.696], [-2.066, 2.51, 18.698], [-5.906, 4.173, 18.698], [-4.626, 1.398, 18.696], [-7.827, 5.005, 19.354], [-6.546, 2.229, 19.35], [-5.266, 6.116, 19.347], [-10.391, 3.895, 19.361], [-9.108, 1.119, 19.358], [-14.243, 5.563, 19.357], [-12.958, 2.786, 19.36], [-11.674, 6.672, 19.362], [-1.424, 4.453, 19.349], [-15.526, 1.677, 19.352], [-3.986, 3.341, 19.346], [-2.705, 0.566, 19.346], [-9.107, 4.449, 20.317], [-7.826, 1.674, 20.315], [-6.545, 5.56, 20.312], [-11.674, 3.34, 20.318], [-10.39, 0.563, 20.318], [-15.527, 5.008, 20.309], [-14.243, 2.231, 20.312], [-12.958, 6.117, 20.316], [-2.706, 3.897, 20.306], [-1.424, 1.121, 20.307], [-5.266, 2.785, 20.309], [-3.986, 6.672, 20.307], [-8.467, 6.393, 21.192], [-7.187, 3.618, 21.19], [-5.907, 0.842, 21.188], [-11.031, 5.283, 21.191], [-9.748, 2.507, 21.192], [-14.884, 0.288, 21.184], [-13.6, 4.174, 21.186], [-12.315, 1.397, 21.189], [-2.065, 5.84, 21.182], [-0.782, 3.064, 21.182], [-4.627, 4.729, 21.185], [-3.347, 1.953, 21.183], [-9.107, 4.45, 22.039], [-7.827, 1.674, 22.038], [-6.548, 5.561, 22.036], [-11.672, 3.34, 22.035], [-10.389, 0.564, 22.038], [-15.526, 5.007, 22.028], [-14.241, 2.231, 22.03], [-12.956, 6.116, 22.032], [-2.706, 3.897, 22.028], [-1.424, 1.121, 22.027], [-5.268, 2.785, 22.034], [-3.988, 6.672, 22.03], [-7.827, 5.006, 22.938], [-6.547, 2.231, 22.937], [-5.267, 6.118, 22.933], [-10.389, 3.894, 22.933], [-9.107, 1.118, 22.937], [-14.241, 5.562, 22.92], [-12.956, 2.785, 22.924], [-11.672, 6.67, 22.928], [-1.423, 4.452, 22.921], [-15.525, 1.676, 22.92], [-3.987, 3.342, 22.929], [-2.706, 0.566, 22.924], [-8.467, 3.062, 23.784], [-7.188, 0.288, 23.785], [-5.908, 4.175, 23.782], [-11.029, 1.951, 23.776], [-9.747, 5.838, 23.781], [-14.883, 3.619, 23.764], [-13.597, 0.843, 23.766], [-12.312, 4.728, 23.77], [-2.065, 2.51, 23.767], [-0.782, 6.396, 23.764], [-4.629, 1.4, 23.778], [-3.348, 5.287, 23.772], [-7.827, 5.006, 24.666], [-6.55, 2.232, 24.665], [-5.271, 6.12, 24.659], [-10.386, 3.892, 24.655], [-9.106, 1.118, 24.663], [-14.24, 5.562, 24.636], [-12.954, 2.785, 24.64], [-11.668, 6.669, 24.647], [-1.425, 4.454, 24.639], [-15.526, 1.678, 24.636], [-3.99, 3.345, 24.652], [-2.708, 0.569, 24.645], [-9.108, 4.448, 25.622], [-7.828, 1.675, 25.628], [-6.548, 5.564, 25.626], [-11.672, 3.338, 25.602], [-10.389, 0.561, 25.613], [-15.524, 5.009, 25.586], [-14.24, 2.232, 25.587], [-12.955, 6.116, 25.592], [-2.706, 3.902, 25.602], [-1.422, 1.124, 25.593], [-5.268, 2.79, 25.619], [-3.987, 6.678, 25.61], [-7.187, 3.619, 26.284], [-5.908, 0.848, 26.278], [-4.628, 4.735, 26.265], [-9.75, 2.504, 26.272], [-8.468, 6.392, 26.282], [-13.597, 4.176, 26.232], [-12.312, 1.397, 26.24], [-11.029, 5.278, 26.255], [-0.781, 3.067, 26.234], [-14.882, 0.29, 26.23], [-3.345, 1.958, 26.253], [-2.065, 5.844, 26.243]]}, "structure_relaxed_in_r2scan": {"lattice_angstrom": [[0.0, 6.662, 0.0], [-15.386, 0.0, 0.0], [0.938, -0.986, 42.471]], "species": ["V", "V", "V", "V", "V", "V", "V", "V", "V", "V", "V", "V", "B", "B", "B", "B", "B", "B", "B", "B", "B", "B", "B", "B", "B", "B", "B", "B", "B", "B", "B", "B", "B", "B", "B", "B", "V", "V", "V", "V", "V", "V", "V", "V", "V", "V", "V", "V", "Si", "Si", "Si", "Si", "Si", "Si", "Si", "Si", "Si", "Si", "Si", "V", "Si", "Si", "Si", "Si", "Si", "Si", "Si", "Si", "Si", "Si", "Si", "Si", "Si", "Si", "Si", "Si", "Si", "Si", "Si", "Si", "Si", "Si", "Si", "Si", "Si", "Si", "Si", "Si", "Si", "Si", "Si", "Si", "Si", "Si", "Si", "Si", "Si", "Si", "Si", "Si", "Si", "Si", "Si", "Si", "Si", "Si", "Si", "Si", "Si", "Si", "Si", "Si", "Si", "Si", "Si", "Si", "Si", "Si", "Si", "Si", "Si", "Si", "Si", "Si", "Si", "Si", "Si", "Si", "Si", "Si", "Si", "Si", "Si", "Si", "Si", "Si", "Si", "Si", "Si", "Si", "Si", "Si", "Si", "Si", "Si", "Si", "Si", "Si", "Si", "Si", "Si", "Si", "Si", "Si", "Si", "Si", "V", "Si", "Si", "Si", "Si", "Si", "Si", "Si", "Si", "Si", "Si", "Si", "V", "V", "V", "V", "V", "V", "V", "V", "V", "V", "V", "V", "B", "B", "B", "B", "B", "B", "B", "B", "B", "B", "B", "B", "B", "B", "B", "B", "B", "B", "B", "B", "B", "B", "B", "B", "V", "V", "V", "V", "V", "V", "V", "V", "V", "V", "V", "V", "B", "B", "B", "B", "B", "B", "B", "B", "B", "B", "B", "B", "B", "B", "B", "B", "B", "B", "B", "B", "B", "B", "B", "B", "V", "V", "V", "V", "V", "V", "V", "V", "V", "V", "V", "V", "V", "V", "V", "V", "V", "V", "V", "V", "V", "V", "V", "V", "B", "B", "B", "B", "B", "B", "B", "B", "B", "B", "B", "B", "B", "B", "B", "B", "B", "B", "B", "B", "B", "B", "B", "B", "V", "V", "V", "V", "V", "V", "V", "V", "V", "V", "V", "V", "B", "B", "B", "B", "B", "B", "B", "B", "B", "B", "B", "B", "B", "B", "B", "B", "B", "B", "B", "B", "B", "B", "B", "B", "V", "V", "V", "V", "V", "V", "V", "V", "V", "V", "V", "V", "B", "B", "B", "B", "B", "B", "B", "B", "B", "B", "B", "B", "B", "B", "B", "B", "B", "B", "B", "B", "B", "B", "B", "B", "V", "V", "V", "V", "V", "V", "V", "V", "V", "V", "V", "V"], "cartesian_positions_angstrom": [[-2.715, 2.405, -14.508], [-3.999, 5.18, -14.485], [-0.137, 3.515, -14.523], [-1.432, -0.37, -14.524], [-14.233, 0.733, -14.52], [-5.273, 1.294, -14.466], [-12.957, 4.606, -14.484], [-6.556, 4.073, -14.437], [-7.835, 0.176, -14.438], [-11.676, 1.835, -14.462], [-9.114, 2.944, -14.428], [-10.398, 5.714, -14.446], [-2.069, 4.347, -13.845], [-0.79, 1.574, -13.855], [-3.341, 0.461, -13.811], [0.501, 5.45, -13.847], [-4.627, 3.243, -13.786], [-13.606, 2.678, -13.818], [-5.906, 6.007, -13.763], [-12.326, -0.112, -13.796], [-7.192, 2.128, -13.744], [-8.478, 4.888, -13.737], [-9.762, 1.003, -13.746], [-11.046, 3.768, -13.758], [-3.331, 3.788, -12.839], [-0.797, 4.918, -12.872], [0.495, 2.134, -12.865], [-4.606, -0.092, -12.811], [-13.613, 6.0, -12.837], [-2.062, 1.019, -12.818], [-5.891, 2.702, -12.784], [-7.186, 5.461, -12.768], [-12.353, 3.218, -12.8], [-8.476, 1.564, -12.757], [-11.063, 0.427, -12.792], [-9.77, 4.311, -12.763], [-2.704, 5.722, -12.122], [-1.386, 2.961, -12.177], [-0.152, 0.209, -12.232], [-3.958, 1.85, -12.096], [-7.82, 3.522, -11.995], [-14.318, 4.107, -12.078], [-11.722, 5.134, -12.05], [-9.166, -0.397, -12.055], [-5.221, 4.642, -11.992], [-13.0, 1.278, -12.086], [-10.457, 2.355, -12.014], [-6.481, 0.755, -12.075], [-0.837, 5.122, -10.614], [-3.097, 3.626, -10.578], [0.411, 2.05, -10.671], [-4.424, -0.031, -10.572], [-9.82, 4.278, -10.534], [-5.823, 2.689, -10.546], [-13.724, 6.07, -10.571], [-12.536, 3.225, -10.532], [-7.243, 5.646, -10.53], [-11.21, 0.356, -10.538], [-8.384, 1.459, -10.553], [-1.766, 0.947, -10.337], [-2.014, 3.312, -8.359], [-3.926, -0.057, -8.254], [-3.901, 4.38, -7.454], [-5.82, 3.231, -8.238], [-9.631, 3.478, -8.272], [-11.499, 0.105, -8.215], [-15.266, 6.639, -8.542], [-7.684, 6.65, -8.32], [-13.344, 3.356, -8.278], [-11.522, 4.54, -7.41], [-1.913, 1.041, -7.562], [-5.804, 1.056, -7.409], [-15.395, 4.438, -7.582], [-13.47, 1.151, -7.461], [-9.578, 1.191, -7.473], [-7.696, 4.448, -7.433], [-5.77, 1.11, -5.104], [-7.693, 4.442, -5.104], [-1.923, 1.11, -5.104], [-3.846, 4.442, -5.104], [-13.462, 1.11, -5.104], [0.0, 4.442, -5.104], [-9.616, 1.11, -5.104], [-11.539, 4.442, -5.104], [-3.846, 2.221, -4.318], [-5.77, 5.552, -4.318], [0.0, 2.221, -4.318], [-1.923, 5.552, -4.318], [-11.539, 2.221, -4.318], [-13.462, 5.552, -4.318], [-7.693, 2.221, -4.318], [-9.616, 5.552, -4.318], [-3.846, 2.221, -1.963], [-5.77, 5.552, -1.963], [0.0, 2.221, -1.963], [-1.923, 5.552, -1.963], [-11.539, 2.221, -1.963], [-13.462, 5.552, -1.963], [-7.693, 2.221, -1.963], [-9.616, 5.552, -1.963], [-1.923, 3.331, -1.178], [-3.846, 0.0, -1.178], [-13.462, 3.331, -1.178], [0.0, 6.662, -1.178], [-9.616, 3.331, -1.178], [-11.539, 6.662, -1.178], [-5.77, 3.331, -1.178], [-7.693, 6.662, -1.178], [-1.923, 3.331, 1.178], [-3.846, 6.662, 1.178], [-13.462, 3.331, 1.178], [0.0, 6.662, 1.178], [-9.616, 3.331, 1.178], [-11.539, 6.662, 1.178], [-5.77, 3.331, 1.178], [-7.693, 6.662, 1.178], [0.0, 4.442, 1.963], [-1.923, 1.11, 1.963], [-11.539, 4.442, 1.963], [-13.462, 1.11, 1.963], [-7.693, 4.442, 1.963], [-9.616, 1.11, 1.963], [-3.846, 4.442, 1.963], [-5.77, 1.11, 1.963], [0.0, 4.442, 4.318], [-1.923, 1.11, 4.318], [-11.539, 4.442, 4.318], [-13.462, 1.11, 4.318], [-7.693, 4.442, 4.318], [-9.616, 1.11, 4.318], [-3.846, 4.442, 4.318], [-5.77, 1.11, 4.318], [-13.462, 5.552, 5.104], [0.0, 2.221, 5.104], [-9.616, 5.552, 5.104], [-11.539, 2.221, 5.104], [-5.77, 5.552, 5.104], [-7.693, 2.221, 5.104], [-1.923, 5.552, 5.104], [-3.846, 2.221, 5.104], [-5.788, 5.582, 7.409], [-3.923, 2.174, 7.487], [0.005, 2.166, 7.456], [-13.456, 5.532, 7.566], [-7.672, 2.303, 7.406], [-11.544, 2.303, 7.536], [-1.961, 5.458, 7.416], [-0.113, 6.619, 8.263], [-5.81, 3.416, 8.295], [-13.564, 3.331, 8.527], [-1.965, 3.213, 8.21], [-3.857, -0.115, 8.268], [-7.652, 0.125, 8.22], [-9.588, 5.642, 7.468], [-9.547, 3.401, 8.253], [-11.494, 0.039, 8.363], [-11.659, 2.165, 10.29], [-5.013, 1.638, 10.529], [-6.224, 4.317, 10.521], [-2.224, 2.871, 10.536], [-0.901, 6.71, 10.533], [-15.088, 3.823, 10.577], [-7.562, 0.568, 10.54], [-3.704, 5.688, 10.521], [-13.864, 1.158, 10.658], [-9.018, 3.283, 10.566], [-10.384, 6.326, 10.558], [-12.637, 4.79, 10.594], [-6.948, 2.489, 12.067], [-2.986, 0.875, 12.057], [-8.21, 5.278, 12.006], [-4.301, 3.636, 12.027], [-15.832, 1.968, 12.103], [-1.747, 4.775, 12.057], [-14.527, 5.806, 12.085], [-5.635, 6.377, 12.056], [-9.482, 1.405, 12.094], [-13.292, 3.035, 12.229], [-12.055, 6.966, 12.19], [-10.747, 4.195, 12.108], [-3.68, 5.585, 12.762], [-2.39, 2.818, 12.775], [-4.97, 1.681, 12.738], [-1.095, 6.685, 12.785], [-6.26, 4.438, 12.752], [-11.382, 2.234, 12.778], [-7.549, 0.549, 12.776], [-15.222, 3.911, 12.817], [-8.836, 3.34, 12.782], [-13.943, 1.113, 12.847], [-12.653, 4.991, 12.843], [-10.116, 6.127, 12.808], [-2.398, 6.133, 13.699], [-3.686, 2.243, 13.681], [-4.971, 5.01, 13.679], [-6.251, 1.119, 13.687], [-1.126, 3.363, 13.722], [-7.542, 3.898, 13.691], [-15.226, 0.567, 13.746], [-8.82, 6.666, 13.71], [-13.948, 4.462, 13.764], [-10.106, 2.787, 13.728], [-12.649, 1.676, 13.772], [-11.376, 5.558, 13.757], [-3.05, 4.187, 14.566], [-4.328, 6.959, 14.558], [-5.61, 3.068, 14.558], [-1.767, 1.409, 14.584], [-15.869, 5.296, 14.603], [-6.895, 5.839, 14.564], [-8.177, 1.955, 14.578], [-14.592, 2.515, 14.632], [-12.016, 3.623, 14.628], [-13.306, 6.398, 14.635], [-9.455, 4.728, 14.596], [-10.734, 0.842, 14.618], [-8.813, 6.673, 15.451], [-7.532, 3.899, 15.436], [-6.251, 1.125, 15.428], [-11.377, 5.565, 15.48], [-10.095, 2.789, 15.465], [-15.232, 0.573, 15.474], [-13.947, 4.458, 15.485], [-12.66, 1.681, 15.488], [-2.408, 6.127, 15.44], [-1.13, 3.354, 15.456], [-4.973, 5.013, 15.425], [-3.691, 2.24, 15.428], [-10.091, 6.124, 16.432], [-8.81, 3.348, 16.419], [-7.53, 0.571, 16.406], [-12.662, 5.012, 16.446], [-11.375, 2.239, 16.444], [-1.133, 6.68, 16.424], [-15.235, 3.903, 16.436], [-13.948, 1.125, 16.444], [-3.694, 5.571, 16.4], [-2.414, 2.794, 16.409], [-6.251, 4.458, 16.4], [-4.971, 1.683, 16.397], [-8.168, 5.291, 17.067], [-6.887, 2.514, 17.056], [-5.611, 6.402, 17.05], [-10.732, 4.182, 17.084], [-9.45, 1.405, 17.075], [-14.594, 5.846, 17.085], [-13.306, 3.069, 17.091], [-12.018, 6.956, 17.09], [-1.776, 4.739, 17.066], [-15.879, 1.962, 17.079], [-4.334, 3.627, 17.05], [-3.057, 0.852, 17.057], [-10.095, 6.126, 18.757], [-8.815, 3.35, 18.753], [-7.535, 0.573, 18.746], [-12.663, 5.016, 18.761], [-11.378, 2.241, 18.762], [-1.129, 6.682, 18.749], [-15.232, 3.906, 18.757], [-13.948, 1.13, 18.76], [-3.694, 5.572, 18.741], [-2.412, 2.796, 18.745], [-6.256, 4.46, 18.743], [-4.974, 1.684, 18.74], [-8.175, 5.294, 19.389], [-6.894, 2.517, 19.384], [-5.615, 6.403, 19.381], [-10.738, 4.185, 19.396], [-9.455, 1.408, 19.393], [-14.59, 5.849, 19.395], [-13.305, 3.073, 19.399], [-12.021, 6.96, 19.398], [-1.772, 4.739, 19.385], [-15.874, 1.963, 19.39], [-4.334, 3.628, 19.38], [-3.053, 0.852, 19.382], [-9.455, 4.739, 20.366], [-8.173, 1.963, 20.364], [-6.894, 5.849, 20.361], [-12.021, 3.629, 20.367], [-10.737, 0.853, 20.367], [-15.876, 5.295, 20.36], [-14.59, 2.519, 20.363], [-13.305, 6.404, 20.365], [-3.055, 4.185, 20.356], [-1.773, 1.409, 20.357], [-5.615, 3.073, 20.357], [-4.335, 6.96, 20.356], [-8.815, 6.682, 21.235], [-7.535, 3.907, 21.234], [-6.255, 1.13, 21.232], [-11.379, 5.573, 21.237], [-10.095, 2.796, 21.236], [-15.233, 0.576, 21.23], [-13.947, 4.462, 21.231], [-12.663, 1.687, 21.236], [-2.414, 6.128, 21.229], [-1.132, 3.352, 21.227], [-4.976, 5.017, 21.228], [-3.695, 2.242, 21.228], [-9.455, 4.74, 22.09], [-8.176, 1.964, 22.09], [-6.897, 5.85, 22.089], [-12.019, 3.63, 22.087], [-10.736, 0.853, 22.089], [-15.875, 5.296, 22.08], [-14.59, 2.521, 22.082], [-13.304, 6.406, 22.084], [-3.056, 4.185, 22.08], [-1.774, 1.41, 22.08], [-5.618, 3.075, 22.085], [-4.338, 6.961, 22.082], [-8.176, 5.296, 23.0], [-6.897, 2.52, 22.999], [-5.618, 6.407, 22.995], [-10.737, 4.184, 22.994], [-9.455, 1.409, 22.999], [-14.59, 5.852, 22.98], [-13.305, 3.075, 22.984], [-12.02, 6.961, 22.989], [-1.774, 4.743, 22.982], [-15.875, 1.967, 22.98], [-4.338, 3.632, 22.99], [-3.056, 0.856, 22.985], [-8.816, 3.351, 23.853], [-7.536, 0.577, 23.857], [-6.258, 4.465, 23.855], [-11.379, 2.241, 23.843], [-10.096, 6.127, 23.849], [-15.232, 3.91, 23.83], [-13.946, 1.134, 23.834], [-12.662, 5.019, 23.837], [-2.417, 2.799, 23.835], [-1.133, 6.686, 23.834], [-4.979, 1.69, 23.846], [-3.698, 5.576, 23.842], [-8.177, 5.295, 24.731], [-6.899, 2.521, 24.731], [-5.62, 6.409, 24.725], [-10.735, 4.183, 24.719], [-9.455, 1.408, 24.728], [-14.59, 5.853, 24.697], [-13.303, 3.076, 24.702], [-12.017, 6.961, 24.71], [-1.775, 4.743, 24.701], [-15.876, 1.968, 24.697], [-4.341, 3.634, 24.717], [-3.059, 0.858, 24.709], [-9.458, 4.738, 25.698], [-8.178, 1.964, 25.705], [-6.898, 5.852, 25.7], [-12.022, 3.629, 25.675], [-10.739, 0.852, 25.688], [-15.874, 5.299, 25.657], [-14.59, 2.522, 25.657], [-13.307, 6.408, 25.661], [-3.056, 4.19, 25.675], [-1.772, 1.413, 25.664], [-5.618, 3.078, 25.697], [-4.337, 6.966, 25.686], [-7.538, 3.907, 26.35], [-6.256, 1.135, 26.347], [-4.979, 5.022, 26.337], [-10.1, 2.794, 26.339], [-8.82, 6.681, 26.35], [-13.948, 4.466, 26.302], [-12.662, 1.688, 26.308], [-11.382, 5.57, 26.319], [-1.132, 3.356, 26.301], [-15.231, 0.58, 26.302], [-3.696, 2.246, 26.322], [-2.416, 6.132, 26.309]]}}, {"contact_face": "(010)", "contact_strains_percent": [4.7, -5.5], "area_angstrom2": 115.3, "formula": "B156Si132V118", "electron_barrier_eV": 0.62, "hole_barrier_eV": 0.5, "interface_energy_J_per_m2": 1.76, "k_mesh": [4, 2, 1], "largest_force_eV_per_angstrom": 0.094, "relaxation_settled": true, "thickest_mixed_layer_angstrom": 0.3, "contact_atoms": 274, "contact_atoms_over_3.6_angstrom_from_the_semiconductors": 195, "structure_from_the_learned_potential": {"lattice_angstrom": [[0.0, 6.662, 0.0], [-17.309, -3.331, 0.0], [-5.118, -1.911, 42.321]], "species": ["V", "V", "V", "V", "V", "V", "V", "V", "V", "V", "V", "V", "V", "B", "B", "B", "B", "B", "B", "B", "B", "B", "B", "B", "B", "B", "B", "B", "B", "B", "B", "B", "B", "B", "B", "B", "B", "B", "B", "V", "V", "V", "V", "V", "V", "V", "V", "V", "V", "V", "V", "V", "Si", "Si", "Si", "Si", "Si", "Si", "Si", "Si", "Si", "Si", "Si", "Si", "Si", "Si", "Si", "Si", "Si", "Si", "Si", "Si", "Si", "Si", "Si", "Si", "Si", "Si", "Si", "Si", "Si", "Si", "Si", "Si", "Si", "Si", "Si", "Si", "Si", "Si", "Si", "Si", "Si", "Si", "Si", "Si", "Si", "Si", "Si", "Si", "Si", "Si", "Si", "Si", "Si", "Si", "Si", "Si", "Si", "Si", "Si", "Si", "Si", "Si", "Si", "Si", "Si", "Si", "Si", "Si", "Si", "Si", "Si", "Si", "Si", "Si", "Si", "Si", "Si", "Si", "Si", "Si", "Si", "Si", "Si", "Si", "Si", "Si", "Si", "Si", "Si", "Si", "Si", "Si", "Si", "Si", "Si", "Si", "Si", "Si", "Si", "Si", "Si", "Si", "Si", "Si", "Si", "Si", "Si", "Si", "Si", "Si", "Si", "Si", "Si", "Si", "Si", "Si", "Si", "Si", "Si", "Si", "Si", "Si", "V", "Si", "Si", "Si", "Si", "Si", "Si", "Si", "Si", "Si", "Si", "V", "V", "V", "V", "V", "V", "V", "V", "V", "V", "V", "V", "V", "B", "B", "B", "B", "B", "B", "B", "B", "B", "B", "B", "B", "B", "B", "B", "B", "B", "B", "B", "B", "B", "B", "B", "B", "B", "B", "V", "V", "V", "V", "V", "V", "V", "V", "V", "V", "V", "V", "V", "B", "B", "B", "B", "B", "B", "B", "B", "B", "B", "B", "B", "B", "B", "B", "B", "B", "B", "B", "B", "B", "B", "B", "B", "B", "B", "V", "V", "V", "V", "V", "V", "V", "V", "V", "V", "V", "V", "V", "V", "V", "V", "V", "V", "V", "V", "V", "V", "V", "V", "V", "V", "B", "B", "B", "B", "B", "B", "B", "B", "B", "B", "B", "B", "B", "B", "B", "B", "B", "B", "B", "B", "B", "B", "B", "B", "B", "B", "V", "V", "V", "V", "V", "V", "V", "V", "V", "V", "V", "V", "V", "B", "B", "B", "B", "B", "B", "B", "B", "B", "B", "B", "B", "B", "B", "B", "B", "B", "B", "B", "B", "B", "B", "B", "B", "B", "B", "V", "V", "V", "V", "V", "V", "V", "V", "V", "V", "V", "V", "V", "B", "B", "B", "B", "B", "B", "B", "B", "B", "B", "B", "B", "B", "B", "B", "B", "B", "B", "B", "B", "B", "B", "B", "B", "B", "B", "V", "V", "V", "V", "V", "V", "V", "V", "V", "V", "V", "V", "V"], "cartesian_positions_angstrom": [[-5.28, -0.557, -14.596], [-6.612, 2.268, -14.579], [-3.93, 3.284, -14.592], [-2.595, 0.457, -14.577], [-7.94, 5.092, -14.554], [-9.263, 1.252, -14.533], [-1.255, 4.284, -14.545], [-17.239, -1.875, -14.519], [-10.586, 4.068, -14.505], [-15.909, 1.971, -14.501], [-14.578, -0.842, -14.491], [-11.916, 0.211, -14.487], [-13.246, 3.016, -14.48], [-4.608, 1.368, -13.941], [-5.94, 4.189, -13.919], [-3.273, 5.2, -13.925], [-7.272, 0.351, -13.891], [-0.6, 6.199, -13.847], [-1.931, 2.364, -13.872], [-8.595, 3.18, -13.848], [-9.918, -0.672, -13.816], [-16.576, 0.032, -13.813], [-11.247, 2.142, -13.802], [-15.247, -2.77, -13.791], [-13.909, 1.085, -13.789], [-12.578, -1.719, -13.785], [-5.944, 0.855, -12.948], [-1.955, 5.7, -12.946], [-4.603, 4.693, -12.96], [-7.253, 3.687, -12.93], [-3.28, 1.878, -12.94], [-8.574, -0.142, -12.9], [-9.902, 2.682, -12.871], [-15.248, 0.546, -12.855], [-16.599, 3.369, -12.863], [-0.615, 2.837, -12.875], [-11.236, -1.18, -12.843], [-13.913, -2.256, -12.833], [-12.572, 1.615, -12.818], [-5.259, 2.758, -12.308], [-3.998, -0.031, -12.323], [-6.585, -1.079, -12.202], [-2.618, 3.822, -12.241], [-7.914, 1.796, -12.16], [-10.528, 0.763, -12.132], [-1.334, 0.905, -12.139], [-17.248, 1.42, -12.124], [-14.61, 2.471, -12.093], [-11.868, 3.56, -12.098], [-9.214, 4.626, -12.093], [-13.259, -0.328, -12.094], [-15.924, -1.392, -12.092], [-5.934, 0.879, -10.81], [-3.384, 2.04, -10.794], [-4.686, 4.662, -10.83], [-6.982, 3.601, -10.653], [-0.764, 2.789, -10.676], [-12.538, 1.606, -10.677], [-8.382, -0.109, -10.632], [-16.642, 3.342, -10.634], [-15.238, 0.486, -10.62], [-9.835, 2.736, -10.617], [-11.294, -1.012, -10.6], [-13.78, -2.382, -10.591], [-1.356, 5.117, -10.284], [-3.19, -0.197, -10.121], [-5.908, 3.387, -8.374], [-5.873, 1.134, -7.562], [-7.822, -0.059, -8.296], [-1.771, 3.397, -8.35], [-13.5, 3.459, -8.3], [-11.542, -0.121, -8.306], [-15.352, 0.121, -8.27], [-17.202, -3.285, -8.276], [-9.692, 3.192, -8.266], [-3.828, 0.019, -7.962], [-13.413, 1.172, -7.538], [-3.856, 4.37, -7.502], [-7.799, 4.402, -7.462], [-1.829, 1.172, -7.453], [-15.366, -2.105, -7.441], [-11.551, 4.385, -7.439], [-9.685, 1.022, -7.436], [-17.245, 1.191, -7.422], [-7.693, 4.442, -5.104], [-3.846, 4.442, -5.104], [-5.77, 1.11, -5.104], [0.0, 4.442, -5.104], [-1.923, 1.11, -5.104], [-13.462, 1.11, -5.104], [-15.386, -2.221, -5.104], [-9.616, 1.11, -5.104], [-11.539, 4.442, -5.104], [-5.77, 5.552, -4.318], [-1.923, 5.552, -4.318], [-3.846, 2.221, -4.318], [-15.386, 2.221, -4.318], [0.0, 2.221, -4.318], [-11.539, 2.221, -4.318], [-13.462, -1.11, -4.318], [-7.693, 2.221, -4.318], [-9.616, -1.11, -4.318], [-5.77, 5.552, -1.963], [-1.923, 5.552, -1.963], [-3.846, 2.221, -1.963], [-15.386, 2.221, -1.963], [0.0, 2.221, -1.963], [-11.539, 2.221, -1.963], [-13.462, -1.11, -1.963], [-7.693, 2.221, -1.963], [-9.616, -1.11, -1.963], [-3.846, 0.0, -1.178], [0.0, 6.662, -1.178], [-1.923, 3.331, -1.178], [-13.462, 3.331, -1.178], [-15.386, 0.0, -1.178], [-9.616, 3.331, -1.178], [-11.539, 0.0, -1.178], [-5.77, 3.331, -1.178], [-7.693, 0.0, -1.178], [-3.846, 0.0, 1.178], [0.0, 6.662, 1.178], [-1.923, 3.331, 1.178], [-13.462, 3.331, 1.178], [-15.386, 0.0, 1.178], [-9.616, 3.331, 1.178], [-11.539, 0.0, 1.178], [-5.77, 3.331, 1.178], [-7.693, 0.0, 1.178], [-1.923, 1.11, 1.963], [-15.386, -2.221, 1.963], [0.0, 4.442, 1.963], [-11.539, 4.442, 1.963], [-13.462, 1.11, 1.963], [-7.693, 4.442, 1.963], [-9.616, 1.11, 1.963], [-3.846, 4.442, 1.963], [-5.77, 1.11, 1.963], [-1.923, 1.11, 4.318], [-15.386, -2.221, 4.318], [0.0, 4.442, 4.318], [-11.539, 4.442, 4.318], [-13.462, 1.11, 4.318], [-7.693, 4.442, 4.318], [-9.616, 1.11, 4.318], [-3.846, 4.442, 4.318], [-5.77, 1.11, 4.318], [0.0, 2.221, 5.104], [-13.462, -1.11, 5.104], [-15.386, 2.221, 5.104], [-9.616, -1.11, 5.104], [-11.539, 2.221, 5.104], [-5.77, 5.552, 5.104], [-7.693, 2.221, 5.104], [-1.923, 5.552, 5.104], [-3.846, 2.221, 5.104], [-7.726, 2.16, 7.402], [-15.35, 2.315, 7.416], [-13.457, -1.031, 7.417], [-9.61, -1.205, 7.426], [-17.238, -1.065, 7.437], [-5.762, 5.532, 7.494], [-11.584, 2.183, 7.52], [-3.866, 2.18, 7.578], [-7.734, -0.039, 8.185], [-9.625, 3.225, 8.207], [-15.338, 0.14, 8.219], [-1.969, 5.591, 7.655], [-11.49, -0.105, 8.235], [-13.475, 3.474, 8.243], [-17.235, -3.274, 8.239], [-5.896, 3.296, 8.291], [-1.829, 3.289, 8.321], [-3.966, 0.001, 8.576], [-5.589, 1.171, 10.446], [-11.207, -0.921, 10.503], [-13.623, -2.296, 10.514], [-8.14, 0.01, 10.518], [-15.082, 0.653, 10.53], [-9.694, 2.794, 10.526], [-16.568, -3.192, 10.52], [-0.708, 3.106, 10.53], [-6.777, 3.675, 10.56], [-3.11, 2.149, 10.668], [-1.687, 5.798, 10.66], [-3.738, 0.096, 11.989], [-9.01, 4.736, 11.964], [-15.75, -1.262, 11.987], [-10.323, 0.863, 11.995], [-11.691, 3.666, 12.001], [-13.087, -0.197, 12.004], [-1.106, 1.129, 12.046], [-6.353, -0.924, 12.04], [-14.432, 2.6, 12.024], [-17.063, 1.579, 12.05], [-7.689, 1.902, 12.041], [-4.99, 2.922, 12.116], [-2.425, 3.952, 12.177], [-12.381, 1.734, 12.654], [-5.699, 1.002, 12.7], [-11.042, -1.071, 12.689], [-13.722, -2.12, 12.701], [-4.387, 4.864, 12.755], [-9.698, 2.797, 12.707], [-15.059, 0.674, 12.722], [-16.391, -3.158, 12.742], [-8.36, -0.025, 12.728], [-0.418, 3.02, 12.758], [-7.031, 3.822, 12.744], [-1.739, 5.864, 12.774], [-3.052, 1.995, 12.8], [-12.38, -1.591, 13.591], [-11.048, 2.256, 13.59], [-9.71, -0.551, 13.596], [-13.709, 1.219, 13.602], [-15.048, -2.631, 13.614], [-8.38, 3.311, 13.618], [-7.032, 0.478, 13.633], [-16.376, 0.176, 13.637], [-0.4, 6.354, 13.663], [-4.387, 1.488, 13.672], [-5.716, 4.341, 13.666], [-3.071, 5.367, 13.688], [-1.725, 2.514, 13.69], [-11.712, 0.334, 14.469], [-10.379, 4.186, 14.471], [-13.046, 3.148, 14.474], [-14.38, -0.701, 14.485], [-6.38, 2.406, 14.511], [-5.052, -0.414, 14.521], [-7.713, -1.441, 14.499], [-9.048, 1.375, 14.49], [-17.038, -1.724, 14.519], [-15.708, 2.114, 14.506], [-2.39, 0.597, 14.541], [-1.06, 4.438, 14.543], [-3.721, 3.425, 14.561], [-15.042, -2.618, 15.356], [-13.709, 1.226, 15.343], [-12.38, -1.587, 15.336], [-0.396, 6.358, 15.389], [-16.372, 0.199, 15.372], [-3.062, 5.347, 15.406], [-1.724, 2.516, 15.406], [-5.72, 4.325, 15.388], [-4.39, 1.497, 15.394], [-8.385, 3.298, 15.355], [-7.048, 0.479, 15.365], [-11.048, 2.261, 15.333], [-9.715, -0.553, 15.34], [-16.367, -3.124, 16.321], [-15.036, 0.717, 16.306], [-13.707, -2.1, 16.294], [-1.724, 5.851, 16.344], [-0.389, 3.027, 16.336], [-4.393, 4.834, 16.342], [-3.059, 2.008, 16.344], [-7.057, 3.808, 16.316], [-5.725, 0.988, 16.33], [-9.72, 2.779, 16.292], [-8.387, -0.038, 16.298], [-12.377, 1.746, 16.288], [-11.048, -1.069, 16.286], [-14.37, 2.641, 16.955], [-13.042, -0.176, 16.948], [-11.713, 3.671, 16.944], [-17.032, 1.618, 16.978], [-15.7, -1.203, 16.967], [-2.391, 3.93, 16.991], [-1.055, 1.108, 16.988], [-5.059, 2.91, 16.983], [-3.725, 0.09, 16.992], [-7.723, 1.885, 16.961], [-6.392, -0.932, 16.974], [-10.384, 0.855, 16.944], [-9.054, 4.702, 16.952], [-16.371, -3.121, 18.634], [-15.04, 0.723, 18.624], [-13.71, -2.095, 18.616], [-1.725, 5.85, 18.647], [-0.393, 3.03, 18.642], [-4.389, 4.828, 18.643], [-3.057, 2.008, 18.646], [-7.054, 3.804, 18.626], [-5.722, 0.985, 18.635], [-9.718, 2.777, 18.611], [-8.386, -0.04, 18.617], [-12.38, 1.75, 18.61], [-11.049, -1.068, 18.608], [-14.376, 2.645, 19.265], [-13.046, -0.172, 19.259], [-11.715, 3.672, 19.255], [-17.038, 1.621, 19.281], [-15.707, -1.198, 19.274], [-2.391, 3.929, 19.289], [-1.059, 1.109, 19.288], [-5.054, 2.906, 19.281], [-3.722, 0.086, 19.288], [-7.719, 1.882, 19.265], [-6.387, -0.937, 19.274], [-10.383, 0.855, 19.255], [-9.052, 4.7, 19.258], [-15.705, 2.132, 20.221], [-14.374, -0.686, 20.213], [-13.045, 3.159, 20.206], [-1.058, 4.439, 20.233], [-17.035, -1.711, 20.229], [-3.723, 3.416, 20.232], [-2.39, 0.596, 20.235], [-6.388, 2.393, 20.218], [-5.056, -0.427, 20.226], [-9.053, 1.368, 20.204], [-7.721, -1.45, 20.21], [-11.714, 0.341, 20.202], [-10.384, 4.186, 20.201], [-15.042, -2.606, 21.091], [-13.712, 1.238, 21.083], [-12.381, -1.58, 21.077], [-0.393, 6.361, 21.104], [-16.372, 0.212, 21.098], [-3.055, 5.336, 21.106], [-1.724, 2.518, 21.107], [-5.719, 4.312, 21.094], [-4.386, 1.493, 21.101], [-8.385, 3.289, 21.079], [-7.052, 0.47, 21.086], [-11.05, 2.264, 21.074], [-9.718, -0.555, 21.074], [-15.711, 2.136, 21.942], [-14.382, -0.682, 21.933], [-13.05, 3.162, 21.925], [-1.06, 4.44, 21.953], [-17.04, -1.709, 21.949], [-3.719, 3.414, 21.95], [-2.389, 0.595, 21.954], [-6.382, 2.39, 21.935], [-5.05, -0.43, 21.943], [-9.05, 1.367, 21.921], [-7.716, -1.453, 21.927], [-11.718, 0.343, 21.92], [-10.384, 4.186, 21.919], [-14.379, 2.65, 22.816], [-13.048, -0.168, 22.807], [-11.717, 3.675, 22.8], [-17.038, 1.623, 22.834], [-15.709, -1.194, 22.826], [-2.389, 3.926, 22.838], [-1.059, 1.109, 22.839], [-5.051, 2.9, 22.825], [-3.72, 0.081, 22.833], [-7.717, 1.878, 22.805], [-6.384, -0.942, 22.814], [-10.384, 0.856, 22.797], [-9.051, 4.698, 22.798], [-15.048, 0.731, 23.668], [-13.717, -2.087, 23.657], [-12.385, 1.756, 23.647], [-0.395, 3.032, 23.684], [-16.376, -3.115, 23.678], [-3.052, 2.002, 23.683], [-1.723, 5.848, 23.686], [-5.713, 0.978, 23.664], [-4.382, 4.82, 23.675], [-8.381, -0.043, 23.646], [-7.046, 3.798, 23.654], [-11.052, -1.064, 23.642], [-9.716, 2.777, 23.642], [-14.387, 2.657, 24.537], [-13.056, -0.162, 24.524], [-11.722, 3.679, 24.514], [-17.043, 1.626, 24.559], [-15.716, -1.189, 24.549], [-2.387, 3.924, 24.563], [-1.06, 1.109, 24.564], [-5.045, 2.896, 24.545], [-3.715, 0.078, 24.555], [-7.712, 1.876, 24.52], [-6.378, -0.944, 24.531], [-10.386, 0.858, 24.51], [-9.049, 4.699, 24.511], [-15.711, 2.144, 25.497], [-14.382, -0.672, 25.482], [-13.051, 3.17, 25.467], [-1.059, 4.44, 25.513], [-17.039, -1.704, 25.508], [-3.718, 3.407, 25.504], [-2.388, 0.592, 25.51], [-6.383, 2.386, 25.474], [-5.05, -0.436, 25.489], [-9.051, 1.369, 25.448], [-7.717, -1.453, 25.456], [-11.719, 0.35, 25.454], [-10.385, 4.19, 25.446], [-13.717, 1.252, 26.12], [-12.388, -1.571, 26.101], [-11.054, 2.269, 26.091], [-16.374, 0.222, 26.157], [-15.045, -2.593, 26.14], [-1.723, 2.515, 26.167], [-0.393, 6.365, 26.166], [-4.384, 1.482, 26.146], [-3.054, 5.329, 26.16], [-7.047, 0.467, 26.111], [-5.715, 4.305, 26.126], [-9.719, -0.551, 26.087], [-8.382, 3.29, 26.092]]}, "structure_relaxed_in_r2scan": {"lattice_angstrom": [[0.0, 6.662, 0.0], [-17.309, -3.331, 0.0], [-5.149, -1.93, 42.363]], "species": ["V", "V", "V", "V", "V", "V", "V", "V", "V", "V", "V", "V", "V", "B", "B", "B", "B", "B", "B", "B", "B", "B", "B", "B", "B", "B", "B", "B", "B", "B", "B", "B", "B", "B", "B", "B", "B", "B", "B", "V", "V", "V", "V", "V", "V", "V", "V", "V", "V", "V", "V", "V", "Si", "Si", "Si", "Si", "Si", "Si", "Si", "Si", "Si", "Si", "Si", "Si", "Si", "Si", "Si", "Si", "Si", "Si", "Si", "Si", "Si", "Si", "Si", "Si", "Si", "Si", "Si", "Si", "Si", "Si", "Si", "Si", "Si", "Si", "Si", "Si", "Si", "Si", "Si", "Si", "Si", "Si", "Si", "Si", "Si", "Si", "Si", "Si", "Si", "Si", "Si", "Si", "Si", "Si", "Si", "Si", "Si", "Si", "Si", "Si", "Si", "Si", "Si", "Si", "Si", "Si", "Si", "Si", "Si", "Si", "Si", "Si", "Si", "Si", "Si", "Si", "Si", "Si", "Si", "Si", "Si", "Si", "Si", "Si", "Si", "Si", "Si", "Si", "Si", "Si", "Si", "Si", "Si", "Si", "Si", "Si", "Si", "Si", "Si", "Si", "Si", "Si", "Si", "Si", "Si", "Si", "Si", "Si", "Si", "Si", "Si", "Si", "Si", "Si", "Si", "Si", "Si", "Si", "Si", "Si", "Si", "Si", "V", "Si", "Si", "Si", "Si", "Si", "Si", "Si", "Si", "Si", "Si", "V", "V", "V", "V", "V", "V", "V", "V", "V", "V", "V", "V", "V", "B", "B", "B", "B", "B", "B", "B", "B", "B", "B", "B", "B", "B", "B", "B", "B", "B", "B", "B", "B", "B", "B", "B", "B", "B", "B", "V", "V", "V", "V", "V", "V", "V", "V", "V", "V", "V", "V", "V", "B", "B", "B", "B", "B", "B", "B", "B", "B", "B", "B", "B", "B", "B", "B", "B", "B", "B", "B", "B", "B", "B", "B", "B", "B", "B", "V", "V", "V", "V", "V", "V", "V", "V", "V", "V", "V", "V", "V", "V", "V", "V", "V", "V", "V", "V", "V", "V", "V", "V", "V", "V", "B", "B", "B", "B", "B", "B", "B", "B", "B", "B", "B", "B", "B", "B", "B", "B", "B", "B", "B", "B", "B", "B", "B", "B", "B", "B", "V", "V", "V", "V", "V", "V", "V", "V", "V", "V", "V", "V", "V", "B", "B", "B", "B", "B", "B", "B", "B", "B", "B", "B", "B", "B", "B", "B", "B", "B", "B", "B", "B", "B", "B", "B", "B", "B", "B", "V", "V", "V", "V", "V", "V", "V", "V", "V", "V", "V", "V", "V", "B", "B", "B", "B", "B", "B", "B", "B", "B", "B", "B", "B", "B", "B", "B", "B", "B", "B", "B", "B", "B", "B", "B", "B", "B", "B", "V", "V", "V", "V", "V", "V", "V", "V", "V", "V", "V", "V", "V"], "cartesian_positions_angstrom": [[-5.242, -0.549, -14.616], [-6.574, 2.278, -14.6], [-3.9, 3.298, -14.61], [-2.56, 0.474, -14.6], [-7.905, 5.103, -14.573], [-9.233, 1.266, -14.547], [-1.229, 4.308, -14.575], [-17.209, -1.849, -14.546], [-10.555, 4.081, -14.52], [-15.881, 2.003, -14.528], [-14.549, -0.812, -14.514], [-11.889, 0.23, -14.506], [-13.212, 3.039, -14.499], [-4.568, 1.381, -13.954], [-5.903, 4.194, -13.934], [-3.238, 5.218, -13.957], [-7.238, 0.36, -13.91], [-0.571, 6.226, -13.88], [-1.899, 2.383, -13.894], [-8.56, 3.191, -13.876], [-9.885, -0.662, -13.843], [-16.551, 0.068, -13.856], [-11.214, 2.159, -13.822], [-15.217, -2.736, -13.835], [-13.881, 1.11, -13.821], [-12.548, -1.695, -13.81], [-5.901, 0.854, -12.968], [-1.921, 5.728, -12.965], [-4.57, 4.703, -12.977], [-7.218, 3.688, -12.94], [-3.238, 1.893, -12.947], [-8.545, -0.134, -12.906], [-9.867, 2.696, -12.878], [-15.228, 0.586, -12.879], [-16.562, 3.4, -12.891], [-0.576, 2.868, -12.91], [-11.205, -1.162, -12.856], [-13.887, -2.225, -12.851], [-12.544, 1.637, -12.845], [-5.219, 2.753, -12.285], [-3.933, -0.03, -12.346], [-6.562, -1.074, -12.219], [-2.587, 3.842, -12.287], [-7.89, 1.803, -12.191], [-10.474, 0.768, -12.158], [-1.253, 0.923, -12.121], [-17.227, 1.457, -12.142], [-14.602, 2.508, -12.148], [-11.828, 3.57, -12.104], [-9.176, 4.626, -12.111], [-13.237, -0.296, -12.102], [-15.901, -1.331, -12.135], [-5.903, 0.857, -10.836], [-3.216, 2.089, -10.754], [-4.637, 4.692, -10.852], [-6.956, 3.615, -10.657], [-0.848, 2.919, -10.67], [-12.546, 1.64, -10.684], [-8.366, -0.098, -10.651], [-16.541, 3.443, -10.707], [-15.251, 0.564, -10.644], [-9.776, 2.706, -10.635], [-11.234, -1.016, -10.618], [-13.776, -2.35, -10.612], [-1.09, 5.416, -10.155], [-3.108, -0.146, -10.136], [-5.93, 3.366, -8.398], [-5.901, 1.119, -7.565], [-7.838, -0.073, -8.305], [-1.842, 3.282, -8.39], [-13.504, 3.43, -8.347], [-11.542, -0.127, -8.335], [-15.375, 0.1, -8.294], [-17.275, -3.355, -8.234], [-9.696, 3.192, -8.28], [-3.872, -0.014, -7.992], [-13.423, 1.137, -7.538], [-3.883, 4.341, -7.524], [-7.795, 4.39, -7.45], [-1.886, 1.116, -7.42], [-15.383, -2.152, -7.465], [-11.567, 4.378, -7.44], [-9.69, 1.018, -7.429], [-17.301, 1.108, -7.417], [-7.693, 4.442, -5.104], [-3.846, 4.442, -5.104], [-5.77, 1.11, -5.104], [0.0, 4.442, -5.104], [-1.923, 1.11, -5.104], [-13.462, 1.11, -5.104], [-15.386, -2.221, -5.104], [-9.616, 1.11, -5.104], [-11.539, 4.442, -5.104], [-5.77, 5.552, -4.318], [-1.923, 5.552, -4.318], [-3.846, 2.221, -4.318], [-15.386, 2.221, -4.318], [0.0, 2.221, -4.318], [-11.539, 2.221, -4.318], [-13.462, -1.11, -4.318], [-7.693, 2.221, -4.318], [-9.616, -1.11, -4.318], [-5.77, 5.552, -1.963], [-1.923, 5.552, -1.963], [-3.846, 2.221, -1.963], [-15.386, 2.221, -1.963], [0.0, 2.221, -1.963], [-11.539, 2.221, -1.963], [-13.462, -1.11, -1.963], [-7.693, 2.221, -1.963], [-9.616, -1.11, -1.963], [-3.846, 0.0, -1.178], [0.0, 6.662, -1.178], [-1.923, 3.331, -1.178], [-13.462, 3.331, -1.178], [-15.386, 0.0, -1.178], [-9.616, 3.331, -1.178], [-11.539, 0.0, -1.178], [-5.77, 3.331, -1.178], [-7.693, 0.0, -1.178], [-3.846, 0.0, 1.178], [0.0, 6.662, 1.178], [-1.923, 3.331, 1.178], [-13.462, 3.331, 1.178], [-15.386, 0.0, 1.178], [-9.616, 3.331, 1.178], [-11.539, 0.0, 1.178], [-5.77, 3.331, 1.178], [-7.693, 0.0, 1.178], [-1.923, 1.11, 1.963], [-15.386, -2.221, 1.963], [0.0, 4.442, 1.963], [-11.539, 4.442, 1.963], [-13.462, 1.11, 1.963], [-7.693, 4.442, 1.963], [-9.616, 1.11, 1.963], [-3.846, 4.442, 1.963], [-5.77, 1.11, 1.963], [-1.923, 1.11, 4.318], [-15.386, -2.221, 4.318], [0.0, 4.442, 4.318], [-11.539, 4.442, 4.318], [-13.462, 1.11, 4.318], [-7.693, 4.442, 4.318], [-9.616, 1.11, 4.318], [-3.846, 4.442, 4.318], [-5.77, 1.11, 4.318], [0.0, 2.221, 5.104], [-13.462, -1.11, 5.104], [-15.386, 2.221, 5.104], [-9.616, -1.11, 5.104], [-11.539, 2.221, 5.104], [-5.77, 5.552, 5.104], [-7.693, 2.221, 5.104], [-1.923, 5.552, 5.104], [-3.846, 2.221, 5.104], [-7.707, 2.156, 7.398], [-15.345, 2.295, 7.415], [-13.446, -1.057, 7.417], [-9.618, -1.198, 7.409], [-17.243, -1.067, 7.42], [-5.764, 5.538, 7.492], [-11.569, 2.185, 7.536], [-3.849, 2.163, 7.605], [-7.748, -0.052, 8.187], [-9.602, 3.235, 8.211], [-15.334, 0.106, 8.228], [-1.961, 5.598, 7.632], [-11.486, -0.115, 8.267], [-13.47, 3.454, 8.29], [-17.222, -3.276, 8.241], [-5.882, 3.311, 8.296], [-1.806, 3.311, 8.332], [-3.961, -0.03, 8.589], [-5.533, 1.278, 10.401], [-11.211, -0.972, 10.489], [-13.61, -2.223, 10.511], [-8.148, 0.027, 10.502], [-15.062, 0.654, 10.52], [-9.689, 2.785, 10.519], [-16.601, -3.189, 10.523], [-0.73, 3.127, 10.519], [-6.769, 3.688, 10.548], [-3.104, 2.18, 10.665], [-1.71, 5.805, 10.688], [-3.75, 0.115, 11.959], [-9.004, 4.721, 11.969], [-15.763, -1.252, 11.986], [-10.323, 0.865, 11.97], [-11.675, 3.647, 11.972], [-13.102, -0.171, 11.977], [-1.095, 1.138, 12.046], [-6.371, -0.939, 12.012], [-14.445, 2.603, 11.987], [-17.059, 1.571, 12.053], [-7.692, 1.905, 12.043], [-5.016, 2.93, 12.107], [-2.423, 3.97, 12.168], [-12.381, 1.738, 12.654], [-5.703, 0.999, 12.69], [-11.036, -1.081, 12.669], [-13.728, -2.106, 12.681], [-4.397, 4.878, 12.74], [-9.693, 2.787, 12.703], [-15.067, 0.685, 12.708], [-16.393, -3.155, 12.729], [-8.359, -0.026, 12.709], [-0.422, 3.023, 12.764], [-7.034, 3.82, 12.748], [-1.74, 5.874, 12.788], [-3.057, 1.996, 12.791], [-12.378, -1.592, 13.57], [-11.046, 2.255, 13.586], [-9.711, -0.552, 13.587], [-13.714, 1.227, 13.593], [-15.048, -2.622, 13.602], [-8.382, 3.313, 13.626], [-7.033, 0.481, 13.626], [-16.378, 0.182, 13.638], [-0.398, 6.36, 13.667], [-4.396, 1.494, 13.662], [-5.723, 4.351, 13.662], [-3.086, 5.379, 13.678], [-1.732, 2.514, 13.689], [-11.711, 0.335, 14.454], [-10.372, 4.179, 14.46], [-13.042, 3.149, 14.461], [-14.38, -0.693, 14.475], [-6.389, 2.411, 14.517], [-5.056, -0.412, 14.522], [-7.715, -1.438, 14.498], [-9.049, 1.371, 14.477], [-17.037, -1.719, 14.519], [-15.702, 2.12, 14.49], [-2.395, 0.603, 14.548], [-1.062, 4.439, 14.545], [-3.728, 3.43, 14.558], [-15.04, -2.615, 15.346], [-13.709, 1.23, 15.334], [-12.378, -1.586, 15.32], [-0.393, 6.362, 15.39], [-16.371, 0.204, 15.371], [-3.062, 5.352, 15.4], [-1.725, 2.518, 15.406], [-5.725, 4.328, 15.386], [-4.391, 1.501, 15.389], [-8.386, 3.296, 15.356], [-7.051, 0.478, 15.362], [-11.047, 2.26, 15.328], [-9.717, -0.554, 15.333], [-16.364, -3.122, 16.319], [-15.034, 0.718, 16.303], [-13.704, -2.1, 16.286], [-1.724, 5.852, 16.343], [-0.387, 3.028, 16.336], [-4.395, 4.835, 16.34], [-3.062, 2.011, 16.345], [-7.061, 3.812, 16.318], [-5.726, 0.99, 16.33], [-9.722, 2.779, 16.292], [-8.39, -0.038, 16.299], [-12.377, 1.746, 16.281], [-11.05, -1.068, 16.28], [-14.366, 2.639, 16.948], [-13.041, -0.176, 16.934], [-11.713, 3.67, 16.93], [-17.029, 1.619, 16.971], [-15.697, -1.203, 16.961], [-2.392, 3.932, 16.989], [-1.057, 1.11, 16.983], [-5.062, 2.912, 16.979], [-3.727, 0.091, 16.986], [-7.723, 1.883, 16.954], [-6.392, -0.931, 16.97], [-10.387, 0.855, 16.936], [-9.056, 4.704, 16.946], [-16.372, -3.119, 18.638], [-15.04, 0.722, 18.627], [-13.712, -2.095, 18.618], [-1.725, 5.852, 18.652], [-0.393, 3.032, 18.649], [-4.39, 4.83, 18.648], [-3.056, 2.011, 18.653], [-7.054, 3.804, 18.633], [-5.72, 0.986, 18.642], [-9.718, 2.777, 18.617], [-8.385, -0.041, 18.623], [-12.381, 1.75, 18.614], [-11.05, -1.067, 18.612], [-14.377, 2.646, 19.264], [-13.046, -0.172, 19.255], [-11.716, 3.672, 19.251], [-17.037, 1.622, 19.28], [-15.707, -1.198, 19.275], [-2.39, 3.931, 19.291], [-1.059, 1.111, 19.288], [-5.054, 2.908, 19.284], [-3.721, 0.088, 19.29], [-7.719, 1.881, 19.265], [-6.387, -0.937, 19.276], [-10.384, 0.855, 19.253], [-9.052, 4.699, 19.26], [-15.705, 2.133, 20.229], [-14.374, -0.685, 20.22], [-13.045, 3.16, 20.212], [-1.057, 4.442, 20.242], [-17.036, -1.71, 20.237], [-3.722, 3.418, 20.24], [-2.389, 0.599, 20.243], [-6.389, 2.394, 20.226], [-5.055, -0.425, 20.234], [-9.054, 1.369, 20.211], [-7.721, -1.449, 20.218], [-11.716, 0.341, 20.208], [-10.386, 4.186, 20.208], [-15.041, -2.606, 21.093], [-13.714, 1.24, 21.086], [-12.384, -1.579, 21.08], [-0.392, 6.363, 21.109], [-16.371, 0.212, 21.104], [-3.055, 5.339, 21.108], [-1.725, 2.523, 21.111], [-5.717, 4.313, 21.1], [-4.384, 1.494, 21.104], [-8.388, 3.291, 21.085], [-7.052, 0.471, 21.093], [-11.052, 2.264, 21.079], [-9.718, -0.554, 21.077], [-15.711, 2.137, 21.952], [-14.382, -0.681, 21.943], [-13.051, 3.162, 21.936], [-1.058, 4.441, 21.964], [-17.04, -1.707, 21.96], [-3.717, 3.416, 21.96], [-2.387, 0.597, 21.964], [-6.382, 2.391, 21.946], [-5.049, -0.428, 21.954], [-9.051, 1.368, 21.931], [-7.716, -1.452, 21.938], [-11.719, 0.343, 21.93], [-10.386, 4.186, 21.928], [-14.379, 2.65, 22.832], [-13.049, -0.168, 22.82], [-11.718, 3.676, 22.813], [-17.038, 1.624, 22.85], [-15.709, -1.193, 22.841], [-2.388, 3.928, 22.852], [-1.058, 1.11, 22.853], [-5.051, 2.902, 22.837], [-3.719, 0.083, 22.846], [-7.718, 1.878, 22.818], [-6.384, -0.94, 22.828], [-10.386, 0.857, 22.81], [-9.052, 4.699, 22.811], [-15.045, 0.73, 23.692], [-13.719, -2.086, 23.678], [-12.386, 1.756, 23.667], [-0.394, 3.033, 23.708], [-16.375, -3.114, 23.702], [-3.052, 2.003, 23.705], [-1.724, 5.851, 23.71], [-5.714, 0.978, 23.682], [-4.382, 4.82, 23.694], [-8.384, -0.042, 23.666], [-7.047, 3.798, 23.672], [-11.053, -1.065, 23.663], [-9.716, 2.776, 23.662], [-14.386, 2.656, 24.555], [-13.054, -0.164, 24.541], [-11.721, 3.677, 24.531], [-17.041, 1.626, 24.577], [-15.714, -1.19, 24.568], [-2.386, 3.925, 24.578], [-1.058, 1.11, 24.581], [-5.046, 2.896, 24.558], [-3.714, 0.079, 24.569], [-7.714, 1.877, 24.534], [-6.379, -0.944, 24.545], [-10.384, 0.855, 24.526], [-9.05, 4.698, 24.526], [-15.708, 2.142, 25.521], [-14.378, -0.676, 25.504], [-13.049, 3.166, 25.487], [-1.059, 4.441, 25.534], [-17.038, -1.704, 25.531], [-3.72, 3.41, 25.519], [-2.388, 0.593, 25.529], [-6.385, 2.387, 25.49], [-5.051, -0.434, 25.506], [-9.051, 1.366, 25.468], [-7.718, -1.454, 25.475], [-11.716, 0.345, 25.474], [-10.384, 4.188, 25.466], [-13.714, 1.248, 26.142], [-12.385, -1.575, 26.121], [-11.055, 2.266, 26.107], [-16.373, 0.22, 26.174], [-15.044, -2.595, 26.162], [-1.725, 2.518, 26.181], [-0.392, 6.366, 26.179], [-4.383, 1.483, 26.156], [-3.053, 5.331, 26.176], [-7.05, 0.468, 26.125], [-5.716, 4.306, 26.134], [-9.719, -0.555, 26.112], [-8.385, 3.29, 26.114]]}}], "notes_on_the_results": {"notes": ["the relaxation of cell 1 stopped before it had settled, so those values aren't a fully relaxed interface's", "the search could add or remove atoms at the chemical potentials given, as if from a reservoir, and the interface energy includes what that gained; had the two crystals been their only source, with pure elements left over, the same cells would give 2.73 J/m², or less if those elements reacted in turn"]}, "run_times": ["structure search with the learned potential PET-MAD, 3 runs (372 to 409 atoms): 1,572 to 1,859 s each on 16 vCPUs (AMD EPYC, Intel Xeon).", "r²SCAN relaxation in our DFT code, 2 runs (372 to 406 atoms): 648 to 1,266 s each on 60 vCPUs (AMD EPYC).", "r²SCAN single point in our DFT code (372 atoms): 680 s on 60 vCPUs (AMD EPYC).", "r²SCAN single point in our DFT code (406 atoms): 317 s on 60 vCPUs (AMD EPYC)."]}